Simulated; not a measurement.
{"formula": "ReP2H8Br6", "space_group": "Fm-3m", "property": "Bader charges", "method": {"name": "r²SCAN+rVV10, with Bader's analysis of the density", "program": "our DFT code", "known_error": "In our tests on over 100 crystals, our DFT code's and VASP's mean charges of an element differed by 0.01 e in the median, and by about 0.3 e at most, in perchlorates, where our DFT code's match a calculation with all the electrons."}, "notes": ["A Bader charge is not an oxidation state: in a salt it's usually smaller, and in an alloy it also counts how the atoms share the space.", "Our own script averages the atoms' charges, and gives any maximum of the density on a bond between two like atoms of a non-metal or metalloid to those atoms.", "The values leave out spin–orbit coupling.", "The remaining notes are on the crystal's structure and ground state.", "Without a U, the gap in r²SCAN+rVV10 of a compound with moments on an open d shell can be several times too narrow.", "With spin–orbit coupling a gap in r²SCAN+rVV10 is usually too narrow, so it needn't be nearer the real one than the gap without.", "The magnetic orders were compared without spin–orbit coupling, which is strong on Re, and can change which is lowest.", "r²SCAN+rVV10 can choose the wrong magnetic order, or give one to a crystal that really has none."], "caution": "The crystal's structure or ground state is in some doubt; see the notes after the results.", "structure": {"cell": {"a": 10.841}, "sites": [["Re", "4a", 0, 0, 0], ["P", "8c", 0.25, 0.25, 0.25], ["H", "32f", 0.3244, 0.3244, 0.3244], ["Br", "24e", 0.2328, 0, 0]], "relaxed_in": "r²SCAN+rVV10", "starting_structure": "a calculated one, made by putting other elements into a structure from the Materials Project or the Crystallography Open Database and relaxing it with the learned potential PET-OMat"}, "values": {"mean_charges_e": {"Re": 1.5, "P": 2.62, "H": -0.46, "Br": -0.51}, "mean_basin_volumes_Å3": {"Re": 15.0, "P": 9.7, "H": 8.5, "Br": 35.7}}, "ground_state": {"method": "r²SCAN+rVV10", "program": "our DFT code", "energy_above_hull_meV_per_atom": 0, "magnetic_order": "antiferromagnetic"}, "notes_on_the_results": {"notes": ["The remaining notes are on the crystal's structure and ground state.", "In its magnetic order, a distortion strains the crystal by up to 0.3%, which is averaged out in the structure that is given."]}, "run_times": {"this_property": ["Our DFT code, r²SCAN+rVV10 single point with Bader charges (34 atoms, 64 k-points, spin-polarised): 22 s on 16 vCPUs (Intel Xeon)."]}}